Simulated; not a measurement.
{"formula": "Ir2O5", "space_group": "C2/c", "property": "Bader charges", "method": {"name": "r²SCAN, with Bader's analysis of the density", "program": "our DFT code", "known_error": "In our tests on over 100 crystals, our DFT code's and VASP's mean charges of an element differed by 0.01 e in the median, and by about 0.3 e at most, in perchlorates, where our DFT code's match a calculation with all the electrons."}, "notes": ["Sites are numbered by element in the order of the structure's list, and are given only where an element's atoms differ by 0.05 e or more.", "A Bader charge is not an oxidation state: in a salt it's usually smaller, and in an alloy it also counts how the atoms share the space.", "Our own script averages the atoms' charges, and gives any maximum of the density on a bond between two like atoms of a non-metal or metalloid to those atoms.", "Electrons between the atoms, as in an electride, count as an atom's unless the density has a maximum there.", "The values leave out spin–orbit coupling.", "The remaining notes are on the crystal's structure and ground state.", "Without a U, r²SCAN can turn an insulating oxide or halide with moments into a metal.", "r²SCAN can give a metal moments that are too large, or that the real one lacks, and can choose the wrong order."], "structure": {"cell": {"a": 12.176, "b": 4.695, "c": 5.263, "beta": 99.89}, "sites": [["Ir", "8f", 0.141, 0.2386, 0.2908], ["O", "4e", 0, 0.4294, 0.25], ["O", "8f", 0.0911, 0.0699, 0.9652], ["O", "8f", 0.2022, 0.4234, 0.6272]], "relaxed_in": "r²SCAN", "starting_structure": "a calculated one from the Alexandria database"}, "values": {"mean_charges_e": {"Ir": 2.05, "O": -0.82}, "charges_of_unlike_sites_e": {"O1": -0.73, "O2": -0.74, "O3": -0.95}, "mean_basin_volumes_Å3": {"Ir": 11.3, "O": 10.3}}, "ground_state": {"method": "r²SCAN", "program": "our DFT code", "energy_above_hull_meV_per_atom": 64, "magnetic_order": "antiferromagnetic"}, "run_times": {"this_property": ["Our DFT code, r²SCAN single point with Bader charges (14 atoms, 672 k-points, spin-polarised): 86 s on 16 vCPUs (AMD EPYC)."]}}